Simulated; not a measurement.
{"film": "Ru", "face": "Ru(10-11)", "precursor": "Ru(acac)2(CO)2", "co_reactants": ["CH3OH"], "abbreviations": {"Hacac": "acetylacetone (enol), C5H8O2", "acac": "acetylacetonate, C5H7O2"}, "about": "A calculated cycle of thermal atomic layer deposition (ALD), in growth on one face of the film itself, so it says nothing of nucleation on another material. Its values are calculated, and use a measurement only where they say so. The precursor and the process may never have been tried, and volatility wasn't calculated. * marks an adsorbed species, (g) a gas and (s) a solid. Formulas show which atoms are joined, and no multiple bonds.", "caveat": "In rev-vdW-DF2's tests of this slab with Cl, CO and an adatom, a finer k-mesh than the energies' moved an energy of adsorption by up to 0.02 eV (1.0%), a wider cell (where the site was the same) by 0.008 eV (0.4%), and more held layers by 0.09 eV (4.8%), where the percentages are of those energies' mean size.", "series": ["Thermal ALD on Ru(10-11) with CH3OH, in which the metal's precursor changes", "Thermal ALD on Ru(10-11) from Ru(acac)2(CO)2, in which the co-reactant changes", "Thermal ALD from Ru(acac)2(CO)2 and CH3OH, in which the film or its face changes"], "conditions": "Ru(acac)2(CO)2 at 10 Pa for 2 s, then CH3OH at 100 Pa for 10 s, each followed by 5 s in vacuum.", "method": {"slab": "The slab was cut from the crystal at rev-vdW-DF2's lattice (a = 2.711, c = 4.276 Å), and is 6.5 Å thick, with its lowest 50% of atoms held. In rev-vdW-DF2 its surface energy is 10% above that of the lowest face that was tried, (0001).", "dft": "Plane-wave PAW DFT in our DFT code. Each adsorbed fragment and each step was calculated alone on a slab about 11 to 14 Å wide. Learned potentials proposed poses and paths, and rev-vdW-DF2 gave the structures and the adsorbates' harmonic vibrations. r²SCAN+rVV10, optB88-vdW and RPBE are single points on those. optB88-vdW is close kin to rev-vdW-DF2, so their agreement shows little. RPBE has no dispersion, and can leave a molecule unbound on those structures, which acts as a false barrier to its landing, so its kinetics means little for bulky precursors.", "network": "The steps were listed by rule: the loss of each ligand, the scissions of small fragments, chosen transfers of H and of ligands, and the ways to volatile products. A step outside that list may be faster. A metal complex or silane that any of our cycles doses is taken only in the pose in which it lands, even where a step makes it on the face. Some have a form that is lower by 0.2 to about 2 eV, so such a step can be far too slow. A larger ligand breaks down only by the one or two routes that a rough search with the learned potential PET-MAD found easiest, and takes H in one order. That choice matters: for one Ru precursor, adding other cycles' carbon fragments cut the growth 7 to 600 times, and the precursor's own deposition thousands of times.", "rates": "Harmonic transition-state theory, on the adsorbates' own modes less a saddle's lowest, with those under 50 cm⁻¹ raised to that, and ideal gases with their full entropy. There's no tunnelling, and equivalent paths count once. Diffusion and a molecule's landing in its adsorbed state are assumed to have no barrier. An atom joins or leaves a solid, with no barrier, as a bare adatom. On a flat face a lone one usually lies well above the solid, so the last ligand may leave more easily at a real step or island. A metal atom can also do so with one of the face's O, as at a kink, and in a further run with one halogen. Either can give etching, which may or may not be real. Where DFT's layers of a compound film's own elements, or of Al or Zn, gather into islands, atoms also pass straight between those and the solids, which can speed etching as well as growth, though a step's values are a lone adatom's. Other atoms first have to leave theirs.", "simulation": "Our own mean-field rate equations, with 15 sites a nm² and nothing fitted to measurements, ran from the clean face for up to 100 cycles. Residues can go on building up for thousands, so even a growth that isn't marked as still changing may later fall, or stop. By-products never return, one with a metal, Si or B but no C or H leaves no faster than its vapour pressure in that functional allows (where it isn't also a reactant, and the calculated solids and 100 Pa of O2 can make it up; RPBE's is often many powers of ten above the others', and can give false etching), and the face keeps its structure. In a cycle, residues stay on top and block the face, and a solid that their chemical potentials favour is only noted. The precursor was also run by itself, on the steps that all its cycles on this face share, and once more with its metal's carbides, nitrides, oxides and phosphides free to grow and one atomic layer of the film within reach. Any carbon of its own can also become graphite, with no barrier, in a third such run, and in no other. In those three its own O, and its N except on a nitride, are crowded as its other fragments are. No other solid has a surface of its own, so the model can miss the growth of an oxide that ends a real window. The cycles ended sooner only where they repeated exactly, or were very slow to integrate. Any others are marked as still changing if their deposit varied by over 5% plus 0.005 atoms a nm² in the last 30, unless they swing. A swing's mean can depend on the time steps. Bare foreign adatoms that are under 1e-20 a site name no solid, unless the face also holds islands of them, or bare carbon chains.", "crowding": "A fragment's binding weakens as in DFT's layers of it, or of one with the same two or more atoms other than H, and steeply beyond the densest, which a small cell can make too sharp for a large ligand. Any other, and NH3, is raised by the layer's spreading pressure times its van der Waals footprint, and if it's volatile by at most its binding. Any attraction in DFT's layers is left out, unless single atoms gather into islands. A gas with a calculated vapour pressure counts as volatile above 1e-4 Pa, a sharp switch that can itself start or stop the growth. Only this cycle's own layers lend their curves, so another cycle on this face may crowd the same fragment differently. A molecule that may lie on top of the layer takes almost no room, so one that evaporates slowly can pile up past a layer. A metal complex's saddle is raised as its reactants are, and any other by the mean of its two sides. There are no hydrogen bonds between unlike species, so NH3 and H2O are hindered too much. In 5678 of our rev-vdW-DF2 calculations of a fragment or a saddle in a layer of another, made after this rule was chosen, the mean rise was 0.52 eV, and 0.80 eV by this rule, whose mean error was 0.50 eV (77% of the rises' mean size). 40% of those layers were of O, CO, Cl or F, and 75% on pure metals. A full layer can jam, since a step's products need their whole size in it, which can give a false lack of growth. Growth can be very sensitive to those sizes: making one residue 7% smaller cut one cycle's a hundredfold, and giving fragments that differ only in H their own sizes, in place of one, moved some onsets by over 200 K, in several functionals alike. The model also assumes that H crowds only H, that bare metal atoms crowd only each other, that a co-reactant's own O, N, halogen, Si, B, Al or Zn species crowd only each other (but for O beside a halide or oxide precursor), and that all the rest crowd each other. In DFT's layers those groups do crowd each other. The assumption stands in for a real layer's defects and for reactions on top of it, so the groups' amounts can add up to more than a real face holds. One further run has a single group. Where a layer was calculated in two cells, and its lone fragment binds more strongly in the wider one than in the narrower, that gain is left out, as is any smaller repulsion."}, "checks_against_measurements": ["This model missed our pass mark against published processes (70% of each outcome right, and temperatures within 50 K, better than guessing their median and 75% in order). So did an earlier version, whose cases guided its changes. It ran at its own doses, on flat faces, and is fitted to no case, but wasn't built blind to any. Growth counted, self-limited or not, at any temperature that the paper tried, unless one foreign solid stayed favoured. The figures are rev-vdW-DF2's. Its new cases are too few for a pass. Of 6 processes that grew the metal, it grew it in 3, but all of those are just old cases with one more dose. In 6 that grew an oxide or a nitride, it grew no metal, but nothing else either. For 7 precursors, its temperatures of decomposition were a mean 219 K from the published ones (42% of the absolute temperature; +162 K with its sign), or 120 K (23%; +40 K) if their carbon can become graphite, against 85 K for guessing their median. Many of the published ones are only upper bounds, and one is disputed. On the old cases, which are no test of the changes, it grew the metal in 19 of the 24 that did (RPBE in 4, and rev-vdW-DF2 in 2 if every adsorbate crowds every other), and wrongly in 3 of the 11 that didn't. It was off by 78 K (16%; +58 K) in 18 lowest reported temperatures of growth, against 47 K for guessing, and by 267 K (50%; +255 K) in 8 of decomposition, or 126 K (24%; +37 K) with graphite, against 86 K. Temperatures outside 50 to 650 °C count as those ends, and without graphite 9 of the 15 precursors didn't decompose below 650 °C. Most of the processes that grew the metal burn the ligands of Ru, Rh or Ir, and none confirms the model's growth from a chloride, or of a silicide or an aluminide.", "The model also missed our pass mark on published processes for Co, Cu, Ni, Pt, W and four nitrides, with no silicide or aluminide among them. They were listed beforehand, but the model was then changed after runs on closely related cycles, and a few weren't calculated. In rev-vdW-DF2 it grew the metal in 13 of 15 that did (7 if every adsorbate crowds every other, and 4 in RPBE), though two of those were only a Cu precursor's own decomposition. The count stayed at 13 until more of nitrogen's steps were added, which made it 14, but that came after these results had been seen, so the gain is no test. It grew the metal in just 2 of 12 more that had been set aside as poorer tests. It grew a conducting nitride in 2 of 10 that did, and only from 450 °C. Of 28 that gave an oxide, another nitride or nothing, it wrongly grew the conductor in 11 (4 with that crowding), and nothing in 14. With O₂ or O₃ as the only co-reactant, all 12 processes of Co, Cu, Ni and W really gave oxides, but it gave the metal in 7. It was off by a mean 122 K (23% of the absolute temperature; +89 K with its sign) in 11 lowest reported temperatures of growth, most of all on the nitrides, against 79 K for guessing their median. In 11 temperatures of decomposition, many only bounds and none on Cu or Ni, it was off by 264 K (51%; +264 K), or 135 K (26%; +84 K) with graphite, against 66 K. Those figures count as 650 °C the 2 that didn't grow below that, and the 7 that didn't decompose (1 with graphite).", "Against the tabulated enthalpies of 26 whole reactions of 12 precursors (halides, carbonyls and RuO₄), for each molecule of precursor, the mean absolute error was 1.57 eV (47% of the mean size) in rev-vdW-DF2, 1.59 (47%) in r²SCAN+rVV10, 1.94 (57%) in optB88-vdW and 1.76 (52%) in RPBE. Every one was too far uphill in every method, so the methods' spread doesn't show this error. VASP repeated three of them in all but RPBE, and was a further 0.05 to 0.36 eV uphill (2% to 13% of the error). In rev-vdW-DF2, 93 differences between them of over 0.3 eV (5.1 on average) were 15% off, and 95% had the right sign. So rev-vdW-DF2 missed our pass mark (0.5 eV and 15%). For 3 that burn two precursors' ligands, the mean absolute error was 5.53 eV (8.9% of the mean size) in rev-vdW-DF2, 4.46 (7.1%) in r²SCAN+rVV10, 5.67 (9.1%) in optB88-vdW and 4.88 (7.8%) in RPBE. So rev-vdW-DF2 missed our pass mark (the same).", "Against 15 barriers of small molecules on Ru, Rh, Ir and NiAl, derived from measurements (three are those of functionals that match molecular beams, one of them RPBE), the mean absolute error was 0.41 eV (46% of the mean size) in rev-vdW-DF2, 0.50 (55%) in r²SCAN+rVV10, 0.35 (39%) in optB88-vdW and 0.16 (18%) in RPBE. On average rev-vdW-DF2 put the 7 from the gas 0.56 eV (77%) too low, the 5 splittings on the surface 0.29 eV (31%) too low and the 3 recombinations 0.28 eV (22%) too high. In rev-vdW-DF2, 29 differences between them of over 0.2 eV (0.87 on average) were 58% off, and 86% had the right sign. So rev-vdW-DF2 missed our pass mark (0.2 eV and 25%, with differences under 50% off and 85% right in sign). RPBE met it. Trends between faces are barely tested. No measured case had a halogen, a precursor or a large ligand, or was on Mo or a silicide.", "Against 9 binding energies of H, O and small molecules on Ru, Rh and Ir, derived from measurements, the mean absolute error was 0.33 eV (29% of the mean size) in rev-vdW-DF2, 0.49 (43%) in r²SCAN+rVV10, 0.33 (29%) in optB88-vdW and 0.29 (25%) in RPBE. In rev-vdW-DF2, all of them were too strong. RPBE's error is mostly that of NH₃ and two alkanes, which it binds too weakly or not at all. In rev-vdW-DF2, 7 differences between them of over 0.2 eV (0.61 on average) were 25% off, and 100% had the right sign. So rev-vdW-DF2 missed our pass mark (0.2 eV and 25%, with differences under 50% off and 85% right in sign). Trends between faces are barely tested. No measured case had a halogen, a precursor or a large ligand, or was on Mo or a compound."], "this_network": {"fragments": 68, "steps": {"with a saddle": 94, "with no saddle on their lowest proposed path": 3, "with an estimated top": 4}, "layers": 11}, "how_steps_are_given": "Each functional's list is the reaction energy and the barrier (electronic, in eV), and log10 of the rate constant per second at 200, 300 and 400 °C. All are for the bare face, and count from reactants that lie apart, so crowding changes them. A rate is the constant times each reactant's coverage, and a landing's is for one site at its dose's pressure. The bonds and the prefactor are rev-vdW-DF2's, and the prefactor goes with the electronic barrier at 300 °C. The lists of fastest steps rank only scissions, chosen transfers and desorption, and not additions or most other reverse steps, which may be faster.", "cycle": {"simulation": "rev-vdW-DF2's at 400 °C", "outcome": "no growth of Ru, with solid C favoured", "route": "A closed route for one unit of film, which doesn't run at any useful rate. It's pieced together from the commonest steps in any of that simulation's cycles, with a preference for taking up a co-reactant and for ordinary by-products.", "net": {"reaction": "Ru(acac)2(CO)2(g) + 2 CH3OH(g) → Ru(s) + 9/2 C2H4(g) + 3 CO2(g) + 2 HCHO(g)", "electronic energy, and free energy at 200, 300 and 400 °C with each gas at 1 bar, in eV": {"rev-vdW-DF2": [4.46, -0.73, -1.69, -2.64], "r²SCAN+rVV10": [5.21, 0.01, -0.94, -1.89], "optB88-vdW": [4.48, -0.72, -1.67, -2.62], "RPBE": [2.67, -2.52, -3.48, -4.43]}, "agreement": "The functionals agree on the sign at 300 °C, where they differ by up to 2.54 eV, or 131% of its mean size.", "by_other_methods": {"about": "Enthalpy at 298 K, partly from measurement. The gases and the solid's free atoms are in each method, in Gaussians, with rev-vdW-DF2's vibrations. The atoms condense by their elements' measured enthalpies of sublimation (CRC Handbook, 2000), and a compound forms from its elements in rev-vdW-DF2. It has no spin–orbit coupling, whose lowering of a heavy atom would put deposition further downhill. No rate or simulation uses it. Against the tabulated enthalpies of 12 reductions of gaseous halides and oxides by H₂, the mean absolute error was 0.46 eV (20% of the mean size) in ωB97M-V, 0.55 (23%) in ωB97M(2) and 0.35 (15%) in CCSD(T). So ωB97M-V missed our pass mark (0.5 eV and 15%). On the 26 reactions by which the slabs' methods were checked, the mean absolute error was 0.72 eV (21% of the mean size) in ωB97M-V, 0.85 (25%) in ωB97M(2) and 0.32 (9.4%) in CCSD(T). On the 3 that burn ligands, the mean absolute error was 1.68 eV (2.7% of the mean size) in ωB97M-V, 1.68 (2.7%) in ωB97M(2) and 0.32 (2.1%) in CCSD(T) (on the 1 that gave a value). No scored case had Rh or Ir.", "enthalpy_at_25_°C_eV": {"CCSD(T)": 3.47, "ωB97M-V": 3.37, "ωB97M(2)": 3.95}}}, "doses": [{"dose": "Ru(acac)2(CO)2", "sum": "Ru(acac)2(CO)2(g) + 4 CHCC* → Ru(s) + 9/2 C2H4(g) + 3 CO2(g) + 6 C2*", "steps": [{"step": "Ru(acac)2(CO)2(g) → Ru(acac)2(CO)2*", "rev-vdW-DF2": [-4.57, 0.0, 3.6, 3.6, 3.6], "r²SCAN+rVV10": [-5.49, 0.0, 3.6, 3.6, 3.6], "optB88-vdW": [-4.29, 0.0, 3.6, 3.6, 3.6], "RPBE": [-0.22, 0.0, -1.7, -2.4, -2.8]}, {"step": "Ru(acac)2(CO)2* → Ru(CH3C(O)CHC(CH2)O)(acac)(CO)2* + H*", "rev-vdW-DF2": [-0.89, 0.1, 12.3, 12.3, 12.4], "r²SCAN+rVV10": [-0.92, 0.11, 12.1, 12.2, 12.3], "optB88-vdW": [-0.88, 0.13, 11.9, 12.0, 12.1], "RPBE": [-1.42, 0.16, 11.6, 11.8, 11.9], "bonds_at_the_saddle": "C–H 1.45 Å", "log10_prefactor": 13.2}, {"step": "Ru(CH3C(O)CHC(CH2)O)(acac)(CO)2* → Ru(acac)(CO)2* + CH3C(O)CHC(CH2)O*", "rev-vdW-DF2": [-0.96, 0.51, 6.6, 7.5, 8.1], "r²SCAN+rVV10": [-0.94, 6.8, 7.6, 8.2], "optB88-vdW": [-0.89, 0.54, 6.2, 7.1, 7.8], "RPBE": [-0.71, 1.13, 0.0, 2.0, 3.4], "bonds_at_the_saddle": "Ru–O 2.64 Å", "log10_prefactor": 11.9}, {"step": "Ru(acac)(CO)2* → Ru(acac)(CO)* + CO*", "note": "Its top isn't a converged saddle, but is held where a learned potential's was.", "rev-vdW-DF2": [-0.48, 0.05, 12.3, 12.4, 12.5], "r²SCAN+rVV10": [-0.54, 0.05, 12.3, 12.4, 12.4], "optB88-vdW": [-0.27, 0.06, 12.1, 12.3, 12.3], "RPBE": [-0.16, 0.03, 12.5, 12.6, 12.6], "log10_prefactor": 12.8}, {"step": "Ru(acac)(CO)* → Ru(acac)* + CO*", "rev-vdW-DF2": [0.08, 0.5, 7.9, 8.8, 9.5], "r²SCAN+rVV10": [0.18, 0.57, 7.1, 8.2, 8.9], "optB88-vdW": [0.0, 0.46, 8.3, 9.1, 9.7], "RPBE": [-0.01, 0.43, 8.6, 9.4, 10.0], "bonds_at_the_saddle": "Ru–O 2.93 Å", "log10_prefactor": 13.2}, {"step": "Ru(acac)* → Ru(CH3C(O)CHC(CH2)O)* + H*", "rev-vdW-DF2": [-0.56, 0.2, 11.9, 12.1, 12.2], "r²SCAN+rVV10": [-0.67, 0.14, 12.6, 12.7, 12.7], "optB88-vdW": [-0.4, 0.34, 10.5, 10.9, 11.2], "RPBE": [-0.41, 0.31, 10.8, 11.1, 11.4], "bonds_at_the_saddle": "C–H 1.49 Å", "log10_prefactor": 13.9}, {"step": "Ru(CH3C(O)CHC(CH2)O)* → Ru* + CH3C(O)CHC(CH2)O*", "rev-vdW-DF2": [-0.29, 0.74, 5.7, 7.0, 7.9], "r²SCAN+rVV10": [-0.27, 0.74, 5.7, 7.0, 7.9], "optB88-vdW": [-0.32, 0.74, 5.8, 7.1, 8.0], "RPBE": [-0.18, 0.8, 5.1, 6.5, 7.5], "bonds_at_the_saddle": "Ru–O 2.81 Å", "log10_prefactor": 13.5}, {"step": "CH3C(O)CHC(CH2)O* → CH2C(O)CHC(CH2)O* + H*", "times": "2", "rev-vdW-DF2": [-0.51, 0.26, 11.1, 11.4, 11.6], "r²SCAN+rVV10": [-0.65, 0.2, 11.8, 12.0, 12.1], "optB88-vdW": [-0.42, 0.36, 10.1, 10.6, 10.9], "RPBE": [-0.29, 0.44, 9.2, 9.8, 10.3], "bonds_at_the_saddle": "C–H 1.43 Å", "log10_prefactor": 13.7}, {"step": "CH2C(O)CHC(CH2)O* → CH2C(O)CHC(CH)O* + H*", "times": "2", "rev-vdW-DF2": [0.13, 0.85, 5.8, 7.1, 8.1], "r²SCAN+rVV10": [0.07, 0.87, 5.7, 7.0, 8.0], "optB88-vdW": [0.28, 0.98, 4.5, 6.0, 7.1], "RPBE": [0.34, 1.03, 3.9, 5.5, 6.7], "bonds_at_the_saddle": "C–H 1.60 Å", "log10_prefactor": 14.6}, {"step": "CH2C(O)CHC(CH)O* → CH2C(O)CHC(C)O* + H*", "times": "2", "rev-vdW-DF2": [-0.41, 0.46, 9.4, 10.2, 10.7], "r²SCAN+rVV10": [-0.53, 0.46, 9.4, 10.1, 10.6], "optB88-vdW": [-0.31, 9.1, 9.9, 10.4], "RPBE": [-0.37, 0.21, 12.1, 12.3, 12.5], "bonds_at_the_saddle": "C–H 1.53 Å", "log10_prefactor": 14.2}, {"step": "CH2C(O)CHC(C)O* → CH2C(O)CHCC* + O*", "times": "2", "rev-vdW-DF2": [-0.74, 0.97, 3.7, 5.5, 6.7], "r²SCAN+rVV10": [-0.77, 1.1, 2.4, 4.4, 5.8], "optB88-vdW": [-0.76, 0.93, 4.1, 5.8, 7.0], "RPBE": [-0.86, 1.0, 3.4, 5.2, 6.5], "bonds_at_the_saddle": "C–O 2.01 Å", "log10_prefactor": 14.0}, {"step": "CH2C(O)CHCC* → CCCHCO* + CH2*", "times": "2", "rev-vdW-DF2": [0.11, 0.98, 3.8, 5.5, 6.7], "r²SCAN+rVV10": [0.08, 1.06, 3.0, 4.8, 6.1], "optB88-vdW": [0.2, 1.07, 2.9, 4.7, 6.0], "RPBE": [0.09, 1.04, 3.2, 4.9, 6.2], "bonds_at_the_saddle": "C–C 2.00 Å", "log10_prefactor": 14.1}, {"step": "CCCHCO* → CHCC* + CO*", "times": "2", "rev-vdW-DF2": [-0.77, 0.53, 8.4, 9.4, 10.1], "r²SCAN+rVV10": [-0.79, 0.61, 7.6, 8.7, 9.5], "optB88-vdW": [-0.7, 0.54, 8.4, 9.4, 10.0], "RPBE": [-0.86, 0.27, 11.2, 11.7, 12.0], "bonds_at_the_saddle": "C–C 1.58 Å", "log10_prefactor": 14.1}, {"step": "CHCC* → CHC* + C*", "times": "6", "rev-vdW-DF2": [-0.85, 0.91, 3.7, 5.3, 6.5], "r²SCAN+rVV10": [-0.99, 0.87, 4.2, 5.7, 6.8], "optB88-vdW": [-0.73, 1.04, 2.4, 4.3, 5.6], "RPBE": [-0.79, 0.96, 3.2, 4.9, 6.1], "bonds_at_the_saddle": "C–C 1.82 Å", "log10_prefactor": 13.4}, {"step": "CO* + C* → CCO*", "rev-vdW-DF2": [0.98, 1.47, -2.6, 0.1, 2.0], "r²SCAN+rVV10": [1.14, 1.59, -3.9, -0.9, 1.2], "optB88-vdW": [0.84, 1.46, -2.5, 0.2, 2.1], "RPBE": [0.78, 1.37, -1.5, 1.0, 2.8], "bonds_at_the_saddle": "C–C 1.67 Å", "log10_prefactor": 13.0}, {"step": "CCO* → C2* + O*", "rev-vdW-DF2": [-0.18, 1.48, -3.1, -0.5, 1.4], "r²SCAN+rVV10": [-0.36, 1.46, -2.9, -0.3, 1.5], "optB88-vdW": [-0.07, 1.53, -3.7, -0.9, 1.0], "RPBE": [0.18, 1.85, -7.0, -3.7, -1.4], "bonds_at_the_saddle": "C–O 1.85 Å", "log10_prefactor": 12.5}, {"step": "CO* + O* → CO2*", "times": "3", "rev-vdW-DF2": [1.28, 1.52, -3.3, -0.5, 1.5], "r²SCAN+rVV10": [1.24, 1.58, -4.0, -1.0, 1.0], "optB88-vdW": [1.27, 1.46, -2.7, 0.1, 2.0], "RPBE": [1.4, 1.51, -3.2, -0.4, 1.6], "bonds_at_the_saddle": "C–O 1.68 Å", "log10_prefactor": 12.9}, {"step": "CO2* → CO2(g)", "times": "3", "rev-vdW-DF2": [0.86, 0.86, 7.4, 9.0, 10.1], "r²SCAN+rVV10": [1.14, 1.14, 4.4, 6.5, 8.0], "optB88-vdW": [0.79, 0.79, 8.1, 9.6, 10.6], "RPBE": [-0.15, 0.0, 13.0, 13.1, 13.1], "log10_prefactor": 16.5}, {"step": "CH2* → CH* + H*", "times": "2", "rev-vdW-DF2": [-0.92, 0.11, 12.5, 12.6, 12.7], "r²SCAN+rVV10": [-1.02, 0.1, 12.6, 12.7, 12.8], "optB88-vdW": [-0.86, 0.16, 12.0, 12.2, 12.3], "RPBE": [-0.84, 0.17, 11.9, 12.1, 12.2], "bonds_at_the_saddle": "C–H 1.45 Å", "log10_prefactor": 13.6}, {"step": "CH* + C* → CHC*", "times": "2", "rev-vdW-DF2": [1.05, 1.58, -3.8, -0.8, 1.3], "r²SCAN+rVV10": [1.2, 1.72, -5.2, -2.0, 0.2], "optB88-vdW": [0.97, 1.55, -3.5, -0.6, 1.4], "RPBE": [0.96, 1.52, -3.1, -0.3, 1.7], "bonds_at_the_saddle": "C–C 1.92 Å", "log10_prefactor": 13.1}, {"step": "CHC* → C2* + H*", "times": "7/2", "rev-vdW-DF2": [0.4, 1.44, -0.4, 2.0, 3.7], "r²SCAN+rVV10": [0.31, 1.44, -0.4, 2.0, 3.7], "optB88-vdW": [0.47, 1.51, -1.2, 1.3, 3.1], "RPBE": [1.49, -1.0, 1.5, 3.3], "bonds_at_the_saddle": "C–H 1.46 Å", "log10_prefactor": 14.6}, {"step": "CHC* + H* → C2H2*", "times": "9/2", "rev-vdW-DF2": [0.27, 0.83, 4.2, 5.8, 6.9], "r²SCAN+rVV10": [0.35, 0.93, 3.2, 5.0, 6.2], "optB88-vdW": [0.2, 0.78, 4.8, 6.3, 7.3], "RPBE": [0.2, 0.81, 4.5, 6.0, 7.1], "bonds_at_the_saddle": "C–H 1.49 Å", "log10_prefactor": 13.1}, {"step": "C2H2* + H* → CH2CH*", "times": "9/2", "rev-vdW-DF2": [0.68, 0.76, 4.7, 6.3, 7.3], "r²SCAN+rVV10": [0.77, 0.88, 3.6, 5.3, 6.4], "optB88-vdW": [0.56, 0.67, 5.8, 7.1, 8.0], "RPBE": [0.54, 0.74, 5.1, 6.5, 7.5], "bonds_at_the_saddle": "C–H 1.52 Å", "log10_prefactor": 13.0}, {"step": "CH2CH* + H* → C2H4*", "times": "9/2", "rev-vdW-DF2": [0.28, 0.62, 6.2, 7.4, 8.2], "r²SCAN+rVV10": [0.34, 0.69, 5.6, 6.8, 7.7], "optB88-vdW": [0.21, 0.62, 6.3, 7.4, 8.2], "RPBE": [0.24, 0.66, 5.9, 7.1, 8.0], "bonds_at_the_saddle": "C–H 1.53 Å", "log10_prefactor": 12.9}, {"step": "C2H4* → C2H4(g)", "times": "9/2", "rev-vdW-DF2": [1.64, 1.64, -0.6, 2.4, 4.5], "r²SCAN+rVV10": [1.9, 1.9, -3.4, 0.1, 2.6], "optB88-vdW": [1.51, 1.51, 0.8, 3.6, 5.5], "RPBE": [0.77, 0.77, 8.6, 10.1, 11.0], "log10_prefactor": 16.9}, {"step": "2 C* → C2*", "times": "3/2", "rev-vdW-DF2": [1.58, 2.15, -9.7, -5.7, -2.9], "r²SCAN+rVV10": [1.73, 2.28, -11.1, -6.9, -3.9], "optB88-vdW": [1.46, 2.12, -9.3, -5.4, -2.7], "RPBE": [1.48, 2.11, -9.3, -5.4, -2.6], "bonds_at_the_saddle": "C–C 1.90 Å", "log10_prefactor": 13.2}, {"step": "Ru* → Ru(s)", "reaction_energy_eV": {"rev-vdW-DF2": -0.82, "r²SCAN+rVV10": -0.86, "optB88-vdW": -0.75, "RPBE": -0.7}}]}, {"dose": "CH3OH", "sum": "2 CH3OH(g) + 6 C2* → 2 HCHO(g) + 4 CHCC*", "steps": [{"step": "CH3OH(g) → CH3OH*", "times": "2", "rev-vdW-DF2": [-0.82, 0.0, 5.2, 5.1, 5.1], "r²SCAN+rVV10": [-0.97, 0.0, 5.2, 5.1, 5.1], "optB88-vdW": [-0.85, 0.0, 5.2, 5.1, 5.1], "RPBE": [-0.23, 0.0, 3.9, 3.7, 3.6]}, {"step": "CH3OH* → CH3O* + H*", "times": "2", "rev-vdW-DF2": [-0.95, 0.48, 9.3, 9.8, 10.3], "r²SCAN+rVV10": [-1.07, 0.53, 8.8, 9.4, 9.9], "optB88-vdW": [-0.89, 0.53, 8.7, 9.4, 9.9], "RPBE": [-0.69, 0.7, 7.0, 8.0, 8.7], "bonds_at_the_saddle": "O–H 1.27 Å", "log10_prefactor": 14.1}, {"step": "CH3O* → HCHO* + H*", "times": "2", "rev-vdW-DF2": [-0.35, 0.73, 6.2, 7.3, 8.1], "r²SCAN+rVV10": [-0.46, 0.73, 6.2, 7.3, 8.1], "optB88-vdW": [-0.21, 0.81, 5.4, 6.6, 7.5], "RPBE": [-0.1, 0.84, 5.1, 6.4, 7.3], "bonds_at_the_saddle": "C–H 1.43 Å", "log10_prefactor": 13.7}, {"step": "HCHO* → HCHO(g)", "times": "2", "rev-vdW-DF2": [1.95, 1.95, -3.0, 0.6, 3.1], "r²SCAN+rVV10": [2.24, 2.24, -6.1, -2.0, 0.9], "optB88-vdW": [1.85, 1.85, -1.9, 1.4, 3.8], "RPBE": [1.05, 1.05, 6.6, 8.5, 9.8], "log10_prefactor": 17.7}, {"step": "C2* + H* → CHC*", "times": "4", "rev-vdW-DF2": [-0.4, 1.03, 2.8, 4.6, 6.0], "r²SCAN+rVV10": [-0.31, 1.13, 1.7, 3.8, 5.3], "optB88-vdW": [-0.47, 1.04, 2.6, 4.5, 5.9], "RPBE": [1.01, 3.0, 4.9, 6.2], "bonds_at_the_saddle": "C–H 1.46 Å", "log10_prefactor": 13.7}, {"step": "C2* → 2 C*", "times": "2", "rev-vdW-DF2": [-1.58, 0.57, 7.1, 8.2, 8.9], "r²SCAN+rVV10": [-1.73, 0.56, 7.3, 8.3, 9.0], "optB88-vdW": [-1.46, 0.65, 6.3, 7.5, 8.3], "RPBE": [-1.48, 0.63, 6.5, 7.7, 8.5], "bonds_at_the_saddle": "C–C 1.90 Å", "log10_prefactor": 13.2}, {"step": "CHC* + C* → CHCC*", "times": "4", "rev-vdW-DF2": [0.85, 1.76, -5.8, -2.5, -0.2], "r²SCAN+rVV10": [0.99, 1.86, -6.8, -3.3, -0.9], "optB88-vdW": [0.73, 1.76, -5.8, -2.5, -0.2], "RPBE": [0.79, 1.75, -5.6, -2.3, -0.1], "bonds_at_the_saddle": "C–C 1.82 Å", "log10_prefactor": 13.0}]}]}, "competing_reactions": {"fastest_steps_of_each_reactant_and_ligand": {"Ru(acac)2(CO)2*": [{"step": "Ru(acac)2(CO)2* → Ru(CH3C(O)CHC(CH2)O)(acac)(CO)2* + H*", "values": "as above"}, {"step": "Ru(acac)2(CO)2* → Ru(acac)2(CO)* + CO*", "rev-vdW-DF2": [-0.97, 0.15, 11.3, 11.7, 12.0], "r²SCAN+rVV10": [-0.94, 0.17, 11.0, 11.5, 11.8], "optB88-vdW": [-0.93, 0.08, 12.1, 12.3, 12.5], "RPBE": [-1.01, 0.06, 12.2, 12.4, 12.6], "bonds_at_the_saddle": "Ru–C 2.79 Å", "log10_prefactor": 13.0}, {"step": "Ru(acac)2(CO)2* → Ru(acac)(CO)2* + acac*", "rev-vdW-DF2": [-1.28, 0.17, 10.9, 11.3, 11.5], "r²SCAN+rVV10": [-1.23, 0.25, 10.1, 10.6, 10.9], "optB88-vdW": [-1.22, 0.15, 11.2, 11.5, 11.7], "RPBE": [-1.61, 0.06, 12.1, 12.2, 12.3], "bonds_at_the_saddle": "Ru–O 2.54 Å", "log10_prefactor": 12.8}, {"step": "Ru(acac)2(CO)2* → Ru(acac)2(CO)2(g)", "rev-vdW-DF2": [4.57, 4.57, -27.9, -19.1, -13.0], "r²SCAN+rVV10": [5.49, 5.49, -37.8, -27.3, -19.9], "optB88-vdW": [4.29, 4.29, -25.0, -16.7, -11.0], "RPBE": [0.22, 0.22, 13.0, 13.1, 13.1], "log10_prefactor": 21.0}], "CH3OH*": [{"step": "CH3OH* → CH3O* + H*", "values": "as above"}, {"step": "CH3OH* → CH3OH(g)", "rev-vdW-DF2": [0.82, 0.82, 7.9, 9.2, 10.2], "r²SCAN+rVV10": [0.97, 0.97, 6.3, 7.9, 9.0], "optB88-vdW": [0.85, 0.85, 7.6, 9.0, 9.9], "RPBE": [0.23, 0.23, 13.0, 13.1, 13.1], "log10_prefactor": 16.5}, {"step": "acac* + CH3OH* → Hacac* + CH3O*", "rev-vdW-DF2": [-0.09, 7.9, 8.7, 9.2], "r²SCAN+rVV10": [-0.05, 0.58, 7.0, 7.9, 8.6], "optB88-vdW": [-0.11, 0.41, 8.8, 9.4, 9.8], "RPBE": [0.03, 0.58, 7.0, 7.9, 8.6], "bonds_at_the_saddle": "O–H 1.19 Å, O–H 1.23 Å", "log10_prefactor": 13.0}], "acac*": [{"step": "acac* → CH3C(O)CHC(CH2)O* + H*", "rev-vdW-DF2": [-0.56, 0.14, 12.3, 12.4, 12.5], "r²SCAN+rVV10": [-0.64, 0.14, 12.3, 12.4, 12.5], "optB88-vdW": [-0.55, 0.17, 11.9, 12.1, 12.3], "RPBE": [-0.52, 0.17, 12.0, 12.2, 12.3], "bonds_at_the_saddle": "C–H 1.50 Å", "log10_prefactor": 13.7}, {"step": "acac* + CH3OH* → Hacac* + CH3O*", "values": "as above"}], "CO*": [{"step": "CO* → C* + O*", "rev-vdW-DF2": [-0.78, 1.51, -3.3, -0.5, 1.4], "r²SCAN+rVV10": [-0.95, 1.5, -3.2, -0.5, 1.4], "optB88-vdW": [-0.69, 1.59, -4.1, -1.3, 0.8], "RPBE": [-0.52, 1.73, -5.6, -2.5, -0.3], "bonds_at_the_saddle": "C–O 1.76 Å", "log10_prefactor": 12.7}, {"step": "CO* → CO(g)", "rev-vdW-DF2": [2.19, 2.19, -6.9, -2.9, -0.2], "r²SCAN+rVV10": [2.37, 2.37, -8.8, -4.5, -1.5], "optB88-vdW": [2.07, 2.07, -5.6, -1.8, 0.7], "RPBE": [1.63, 1.63, -0.9, 2.0, 4.0], "log10_prefactor": 16.3}]}, "the_precursor_alone": {"about": "One dose and purge of the precursor on the clean face at 400 °C, in rev-vdW-DF2's simulation.", "gases_given_off_less_taken_up_per_nm2": {"H2(g)": 16, "CO(g)": 15, "Ru(acac)2(CO)2(g)": -2.6, "CO2(g)": 0.17}, "left_on_each_nm2": {"CHCC*": 4.9, "C2*": 0.35, "C*": 0.14}, "one_of_its_routes": "Ru(acac)2(CO)2(g) → Ru(s) + 2 CHCC* + 6 CO(g) + 6 H2(g)", "steps": [{"step": "Ru(acac)2(CO)2(g) → Ru(acac)2(CO)2*", "values": "as above"}, {"step": "Ru(acac)2(CO)2* → Ru(CH3C(O)CHC(CH2)O)(acac)(CO)2* + H*", "values": "as above"}, {"step": "Ru(CH3C(O)CHC(CH2)O)(acac)(CO)2* → Ru(acac)(CO)2* + CH3C(O)CHC(CH2)O*", "values": "as above"}, {"step": "Ru(acac)(CO)2* → Ru(acac)(CO)* + CO*", "values": "as above"}, {"step": "Ru(acac)(CO)* → Ru(acac)* + CO*", "values": "as above"}, {"step": "Ru(acac)* → Ru(CH3C(O)CHC(CH2)O)* + H*", "values": "as above"}, {"step": "Ru(CH3C(O)CHC(CH2)O)* → Ru* + CH3C(O)CHC(CH2)O*", "values": "as above"}, {"step": "CH3C(O)CHC(CH2)O* → CH2C(O)CHC(CH2)O* + H*", "times": "2", "values": "as above"}, {"step": "CH2C(O)CHC(CH2)O* → CH2C(O)CHC(CH)O* + H*", "times": "2", "values": "as above"}, {"step": "CH2C(O)CHC(CH)O* → CH2C(O)CHC(C)O* + H*", "times": "2", "values": "as above"}, {"step": "CH2C(O)CHC(C)O* → CH2C(CH)O* + CCO*", "times": "2", "rev-vdW-DF2": [0.07, 1.1, 3.1, 5.1, 6.5], "r²SCAN+rVV10": [0.18, 1.29, 1.1, 3.4, 5.1], "optB88-vdW": [-0.02, 1.06, 3.5, 5.4, 6.8], "RPBE": [-0.39, 0.83, 6.0, 7.5, 8.6], "bonds_at_the_saddle": "C–C 2.11 Å", "log10_prefactor": 14.8}, {"step": "CH2C(CH)O* → CH2C(C)O* + H*", "times": "2", "rev-vdW-DF2": [0.4, 10.2, 10.8, 11.2], "r²SCAN+rVV10": [-0.64, 0.34, 10.8, 11.3, 11.6], "optB88-vdW": [-0.34, 0.51, 9.0, 9.8, 10.3], "RPBE": [-0.38, 0.38, 10.4, 11.0, 11.4], "bonds_at_the_saddle": "C–H 1.48 Å", "log10_prefactor": 14.3}, {"step": "CH2C(C)O* → CCO* + CH2*", "times": "2", "rev-vdW-DF2": [-0.26, 0.67, 7.8, 9.0, 9.8], "r²SCAN+rVV10": [-0.2, 0.8, 6.5, 7.8, 8.8], "optB88-vdW": [-0.26, 0.69, 7.6, 8.8, 9.6], "RPBE": [-0.56, 0.44, 10.3, 11.0, 11.5], "bonds_at_the_saddle": "C–C 1.96 Å", "log10_prefactor": 14.9}, {"step": "CCO* → CO* + C*", "times": "4", "rev-vdW-DF2": [-0.98, 8.1, 8.9, 9.5], "r²SCAN+rVV10": [-1.14, 0.44, 8.6, 9.3, 9.8], "optB88-vdW": [-0.84, 0.61, 6.8, 7.8, 8.6], "RPBE": [-0.78, 0.59, 7.0, 8.0, 8.7], "bonds_at_the_saddle": "C–C 1.67 Å", "log10_prefactor": 13.2}, {"step": "CO* → CO(g)", "times": "6", "values": "as above"}, {"step": "CH2* → CH* + H*", "times": "2", "values": "as above"}, {"step": "CH* + C* → CHC*", "times": "2", "values": "as above"}, {"step": "CHC* + C* → CHCC*", "times": "2", "values": "as above"}, {"step": "2 H* → H2*, with no saddle by assumption", "times": "6", "note": "Many starts of H2* fell apart as they relaxed on the learned potential PET-MAD, so the simulation lets it split and rejoin with no saddle, beside any path that has one. DFT didn't test that.", "reaction_energy_eV": {"rev-vdW-DF2": 0.81, "r²SCAN+rVV10": 0.92, "optB88-vdW": 0.74, "RPBE": 0.74}}, {"step": "H2* → H2(g)", "times": "6", "rev-vdW-DF2": [0.53, 0.53, 9.0, 9.9, 10.5], "r²SCAN+rVV10": [0.68, 0.68, 7.4, 8.6, 9.4], "optB88-vdW": [0.47, 0.47, 9.6, 10.4, 10.9], "RPBE": [0.32, 0.32, 11.3, 11.8, 12.1], "log10_prefactor": 14.6}, {"step": "Ru* → Ru(s)", "values": "as above"}]}, "by_thermodynamics": {"about": "Each reactant's most favourable overall reaction by itself or with the film, whatever its rate, among the calculated solids and this network's gases, by rev-vdW-DF2's free energy at 300 °C.", "Ru(acac)2(CO)2": {"reaction": "Ru(acac)2(CO)2(g) → Ru(s) + 11/2 C(s) + 3 CO2(g) + 7/2 CH4(g)", "electronic energy, and free energy at 200, 300 and 400 °C with each gas at 1 bar, in eV": {"rev-vdW-DF2": [-3.04, -6.67, -7.35, -8.02], "r²SCAN+rVV10": [-2.85, -6.47, -7.16, -7.82], "optB88-vdW": [-2.87, -6.49, -7.18, -7.85], "RPBE": [-3.36, -6.99, -7.67, -8.34]}, "agreement": "The functionals agree on the sign at 300 °C, where they differ by up to 0.51 eV, or 7% of its mean size."}, "CH3OH": {"reaction": "CH3OH(g) → 1/4 CO2(g) + 3/4 CH4(g) + 1/2 H2O(g)", "electronic energy, and free energy at 200, 300 and 400 °C with each gas at 1 bar, in eV": {"rev-vdW-DF2": [-0.68, -0.99, -1.04, -1.09], "r²SCAN+rVV10": [-0.7, -1.01, -1.06, -1.11], "optB88-vdW": [-0.68, -0.99, -1.04, -1.1], "RPBE": [-0.78, -1.09, -1.15, -1.2]}, "agreement": "The functionals agree on the sign at 300 °C, where they differ by up to 0.11 eV, or 10% of its mean size."}}, "decomposition_in_the_gas": {"method": "Single points in Gaussian bases in our DFT code, on PBE0-D3(BJ) structures, for the single steps that a search with the learned potential OrbMol-v2 found likeliest. Saddles have transition-state theory's rates, and bonds that break without one a ceiling, from rejoining at every collision. The rates are for 10 Pa of the vapour in 100 Pa of N2, and are forward ones alone, so less is lost where the products rejoin. Surfaces, chains and routes of several steps aren't counted, and can be far faster. Against 5 measured rates of silanes' and aluminium alkyls' eliminations at high pressure, the rates were off by a mean factor of 18.1 in ωB97M-V, 19.8 in PBE0-D3(BJ) and 86.0 in r²SCAN-D4. As free-energy barriers, in ωB97M-V, 8 differences between them of over 0.2 eV (0.68 on average) were 29% off, and 100% had the right sign. So ωB97M-V missed our pass mark (tenfold, with differences under 50% off and 85% right in sign). No transition metal's rate was checked, nor the slowing at low pressure. These rates aren't in the simulation.", "Ru(acac)2(CO)2": {"fastest_at_400_°C": "Ru(acac)2(CO)2 → Ru(acac)2(CO) + CO", "log10 of a ceiling on the calculated channels' forward rate per second at 200, 300 and 400 °C": {"ωB97M-V": [0.8, 3.8, 5.8], "PBE0-D3(BJ)": [-1.2, 2.2, 4.5], "r²SCAN-D4": [-3.8, 0.0, 2.6], "ωB97M(2)": [-1.1, 2.2, 4.6], "CCSD(T)": [-0.4, 2.8, 5.1]}}, "CH3OH": {"fastest_at_400_°C": "CH3OH → CH3 + OH", "log10 of a ceiling on the calculated channels' forward rate per second at 200, 300 and 400 °C": {"ωB97M-V": [-27.2, -20.1, -15.0], "PBE0-D3(BJ)": [-26.3, -19.3, -14.4], "r²SCAN-D4": [-24.5, -17.9, -13.2], "ωB97M(2)": [-27.5, -20.3, -15.2], "CCSD(T)": [-26.8, -19.7, -14.8]}}}}, "simulated_growth": {"about": "Simulated every 25 °C. Growth is the metal's atoms a nm² in the last cycle, and counts from 0.15. It's unlimited, as in chemical vapour deposition, if it's over 30 or if a dose of the precursor by itself still deposits over a quarter as much after 200 to 1,900 s of it, on the shared steps, which lack any traps or routes that this cycle's add. That deposit may then still be changing, by tenfold or more. What one reactant deposits otherwise is named at about that share, and etching is a net loss of the metal. Such rates assume an endless supply of gas. Self-limited growth needn't be saturated, since the cycle may clear the residues that stop a reactant by itself. A window is where growth is self-limited, the metal's share of the deposit is within 9 at.% of the film's, the precursor doesn't go on depositing with its residues, and no foreign solid is named. One is named only if it's favoured at the end of every dose (in unlimited growth, of the precursor's), among the elements and the incomplete set of compounds, nearly all binary, that were calculated. The face also has to hold over one atom a nm² of each of its foreign elements, even if only in whole ligands, so a solid may be favoured within a window too. Of several, the one that gains most for each of its atoms is named, though another may be more stable. All four functionals put every checked deposition from a halide, a carbonyl or RuO4 too far uphill, by about half of its enthalpy's mean size, so a lack of growth, or etching, may be false even where they agree.", "doubt": "As the precursor lands, a ligand already lets go of much of its hold on the metal, so its binding includes that, and its first barriers aren't those of the whole molecule. Whether a search finds such a form is partly chance, and can make similar precursors' binding differ by over 2 eV. The precursor's carbon has no sink in the model's main runs, so any that stays shuts the face, and limits the growth by assumption. A lack of deposition by the precursor alone, or a window's upper end, is therefore no sign that it's stable. In the other limit, if its carbon can also become graphite with no barrier, which may be too easy, the precursor alone first goes on depositing at 150 °C in rev-vdW-DF2. Only bare C atoms and chains become graphite, so any other fragments can jam the face, and delay that by over 100 K.", "rev-vdW-DF2": {"outcomes": {"50 to 650 °C": "no growth of Ru, with solid C favoured"}, "°C": [100, 150, 200, 250, 300, 350, 400], "Ru in a cycle": [0, 0, 0, 0, 0, 0, 0], "Ru from the precursor alone, with no sink for its carbon": [0, 0, 0.011, 0, 0, 0, 0], "Ru from the precursor alone, if its residues can form solids, and its carbon graphite, with no barrier": [0.0051, 1.1, 3.8, 66, 1000, 5700, 28000], "C left in broken ligands by its first dose": [14, 19, 19, 17, 16, 16, 16], "at_400_°C_where_the_cycles_give_no_growth": {"left_on_each_nm2": {"CHCC*": 5.0, "C2*": 0.34, "C*": 0.099}, "most_limiting_step": "The face is still slowly filling with C, of which the doses remove less than they bring."}}, "r²SCAN+rVV10": {"outcomes": {"50 to 650 °C": "no growth of Ru, with solid C favoured"}, "°C": [100, 150, 200, 250, 300, 350, 400], "Ru in a cycle": [0, 0, 0, 0, 0, 0, 0], "Ru from the precursor alone, with no sink for its carbon": [0, 0, 0, 0, 0, 0, 0], "Ru from the precursor alone, if its residues can form solids, and its carbon graphite, with no barrier": [0, 0.086, 2.6, 11, 190, 2000, 11000], "C left in broken ligands by its first dose": [13, 19, 19, 18, 15, 16, 16], "at_400_°C_where_the_cycles_give_no_growth": {"left_on_each_nm2": {"CHCC*": 5.1, "C2*": 0.19}, "most_limiting_step": "The face is still slowly filling with C, of which the doses remove less than they bring."}}, "optB88-vdW": {"outcomes": {"50 to 650 °C": "no growth of Ru, with solid C favoured"}, "°C": [100, 150, 200, 250, 300, 350, 400], "Ru in a cycle": [0, 0, 0, 0, 0, 0, 0], "Ru from the precursor alone, with no sink for its carbon": [0, 0, 0.011, 0, 0, 0, 0], "Ru from the precursor alone, if its residues can form solids, and its carbon graphite, with no barrier": [0.0068, 1.5, 2.7, 20, 570, 2400, 12000], "C left in broken ligands by its first dose": [13, 18, 19, 16, 16, 16, 16], "at_400_°C_where_the_cycles_give_no_growth": {"left_on_each_nm2": {"CHCC*": 5.0, "C2*": 0.24, "C*": 0.064}, "most_limiting_step": "None was found within a few cycles, but making C2H2* → C2H2(g) ten times faster both ways helps later. Over the last 20 of 200 more cycles the mean growth is 1.7e-05 with that haste, and 5.2e-06 without. No other step was followed so long."}}, "RPBE": {"outcomes": {"50 °C": "no growth of Ru, with solid C favoured", "75 to 650 °C": "no growth of Ru"}, "°C": [100, 150, 200, 250, 300, 350, 400], "Ru in a cycle": [0, 0, 0, 0, 0, 0, 0], "Ru from the precursor alone, with no sink for its carbon": [0, 0, 0, 0, 0, 0, 0], "Ru from the precursor alone, if its residues can form solids, and its carbon graphite, with no barrier": [0, 0, 0, 0, 0, 0, 0], "C left in broken ligands by its first dose": [0.86, 0.71, 0.56, 0.35, 0.21, 0.14, 0.094], "at_400_°C_where_the_cycles_give_no_growth": {"left_on_each_nm2": {"C*": 1.9, "O*": 1.5}, "most_limiting_step": "The face is still slowly filling with C, of which the doses remove less than they bring."}}, "rev-vdW-DF2, if every adsorbate crowds every other": {"50 to 650 °C": "no growth of Ru, with solid C favoured"}}, "one_simulated_cycle": {"about": "Cycle 100 of rev-vdW-DF2's simulation at 400 °C, on each nm². Only the largest amounts are given.", "doses": [{"dose": "Ru(acac)2(CO)2", "gases_given_off_less_taken_up": {"H2(g)": 0.027}, "left_after_its_purge": {"CHCC*": 4.9, "C2*": 0.42, "C*": 0.095}}, {"dose": "CH3OH", "gases_given_off_less_taken_up": {"H2(g)": 1.6, "CH3OH(g)": -0.84, "CO(g)": 0.75, "HCHO(g)": 0.096}, "left_after_its_purge": {"CHCC*": 5.0, "C2*": 0.34, "C*": 0.099}}]}, "simulated_window_up_to_400_°C": {"rev-vdW-DF2": "none", "r²SCAN+rVV10": "none", "optB88-vdW": "none", "RPBE": "none", "agreement": "No functional has one.", "rev-vdW-DF2, if every adsorbate crowds every other": "none"}}